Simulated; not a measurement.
{"formula": "Mg2Si0.743Sn0.257", "space_group": "Fm-3m", "property": "random alloy", "of": {"alloy": "Mg2Si1-xSnx", "x": 0.257}, "method": {"name": "r²SCAN on a special quasirandom cell of 105 atoms, at 0 K and without the entropy of mixing; the gap is HSE06's without spin–orbit coupling, self-consistent on one k-point, plus what a dense mesh adds in the end members, and with degenerate band edges averaged", "program": "The DFT code, and icet 4.0 for the arrangement", "known_error": "In our tests on 27 semiconductors to which it gave under 1 eV, HSE06 missed the measured gap by 0.2 eV on average; in 15 alloys, mostly of tetrahedral semiconductors, its bowing was 0.2 eV off on average."}, "notes": ["The distances are means over each shared site's 8 nearest atoms.", "The formation energy is relative to hcp Mg, grey Sn and diamond Si.", "Our list of phases has no other structure of this formula, so none was compared."], "structure": {"cell": {"a": 6.449}, "sites": [["Mg", "8c", 0.25, 0.25, 0.25], [{"Si": 0.743, "Sn": 0.257}, "4a", 0, 0, 0]], "relaxed_in": "r²SCAN", "starting_structure": "one between the relaxed Mg2Si and Mg2Sn, both begun in the structure of Mg2Si, which is a measured one from the Crystallography Open Database"}, "values": {"band_gap_eV": 0.51, "band_gap_with_spin_orbit_eV": 0.45, "gap_type": "indirect", "valence_top_at": "Γ", "conduction_bottom_at": "X", "bowing_at_this_x_eV": -0.24, "end_members_gaps_in_this_structure_eV": {"Mg2Si": 0.56, "Mg2Sn": 0.2}, "mixing_energy_meV_per_atom": 12.6, "interaction_parameter_eV_per_shared_site": 0.198, "formation_energy_eV_per_atom": -0.206, "density_g_per_cm3": 2.48, "volume_Å3_per_atom": 22.35, "volume_above_vegards_law_percent": 0.1, "mean_nearest_neighbour_distances_Å": {"Mg–Si": 2.77, "Mg–Sn": 2.87}}, "ground_state": {"method": "r²SCAN", "program": "dft", "energy_above_hull_meV_per_atom": 13}, "notes_on_the_results": {"notes": ["The gap with spin–orbit coupling is HSE06's, less the 0.06 eV that the coupling takes from r²SCAN's gap in this cell.", "The structure is the supercell's average, in Mg2Si's symmetry, and the atoms lie up to 0.15 Å from its sites. A learned potential took the relaxation's first steps, and DFT finished it."]}, "run_times": {"this_property": ["r²SCAN single point, 8 runs (3 atoms): from 3 s (8×8×8 k-mesh) to 10 s (280 k-points) on 4 vCPUs, summing to 40 s.", "r²SCAN relaxation, 2 runs (3 atoms, 4 steps): 5 s (7×7×7 k-mesh) and 5 s (6×6×6 k-mesh) on 4 vCPUs.", "r²SCAN relaxation (105 atoms, 2×2×2 k-mesh, 4 steps): 77 s on 16 vCPUs (AMD EPYC).", "r²SCAN single point with band energies, 10 runs (3 atoms): from 2 s (7×7×7 k-mesh, bands at 8 k-points) to 6 s (35 k-points, bands at 3 k-points) on 4 vCPUs, summing to 44 s.", "r²SCAN single point with band energies (105 atoms, 1 k-point, bands at 4 k-points): 24 s on 16 vCPUs (AMD EPYC).", "The learned potential PET-MAD, first guess at the structure, which DFT may not use (3 atoms): 9 s on 4 vCPUs (Intel Xeon).", "The learned potential PET-MAD, relaxations of the shaken end members, with the choice of their supercell (105 atoms): 63 s on 4 vCPUs (AMD EPYC).", "HSE06 single point with band energies, 4 runs (3 atoms, bands at 3 k-points): from 8 s (6×6×6 k-mesh) to 11 s (35 k-points) on 16 vCPUs (AMD EPYC), summing to 38 s.", "icet and the learned potential PET-MAD, search for a special quasirandom structure, and its relaxation to start DFT from (105 atoms): 39 s on 4 vCPUs (AMD EPYC).", "r²SCAN+SOC single point with band energies, 2 runs (3 atoms, 35 k-points, bands at 3 k-points): 8 to 9 s each on 4 vCPUs (AMD EPYC).", "r²SCAN+SOC single point with band energies (105 atoms, 1 k-point, bands at 2 k-points): 3.4 min on 16 vCPUs (Intel Xeon).", "HSE06 single point with unfolded bands (105 atoms, 1 k-point, bands at 2 k-points): 13 min on 32 vCPUs (AMD EPYC).", "Together these used 8.9 vCPU-hours.", "Its runs, timed or not, include those on its pure end members."]}}